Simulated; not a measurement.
{"formula": "LaCu0.5Rh0.5Ge2", "space_group": "Cmcm", "property": "random alloy", "of": {"alloy": "LaCu1-xRhxGe2", "x": 0.5}, "method": {"name": "r²SCAN on a special quasirandom cell of 64 atoms, at 0 K and without the entropy of mixing", "program": "The DFT code, and icet 4.0 for the arrangement", "known_error": "We have no test on such alloys, and in our tests on eight alloys of two metals, the mixing energy missed the measured or fitted one by 17 meV per atom on average, and by 48 in Cu–Au."}, "notes": ["Neither end member was found to have moments, and the cell was calculated without spin.", "The distances are means over each shared site's 5 nearest atoms.", "The formation energy is relative to double hcp La, fcc Cu, fcc Rh and diamond Ge."], "values": {"mixing_energy_meV_per_atom": -4.2, "interaction_parameter_eV_per_shared_site": -0.068, "formation_energy_eV_per_atom": -0.809, "density_g_per_cm3": 7.48, "volume_Å3_per_atom": 20.38, "volume_above_vegards_law_percent": -0.1, "mean_nearest_neighbour_distances_Å": {"Cu–Ge": 2.48, "Rh–Ge": 2.47}}, "structure": {"cell": {"a": 4.374, "b": 17.264, "c": 4.318}, "sites": [["La", "4c", 0, 0.108, 0.25], [{"Cu": 0.5, "Rh": 0.5}, "4c", 0, 0.3205, 0.25], ["Ge", "4c", 0, 0.4601, 0.25], ["Ge", "4c", 0, 0.7498, 0.25]], "relaxed_in": "r²SCAN", "starting_structure": "one between the relaxed LaCuGe2 and LaRhGe2, both begun in the structure of LaCuGe2, which is a calculated one from the Materials Project"}, "ground_state": {"method": "r²SCAN", "program": "dft", "energy_above_hull_meV_per_atom": 0}, "notes_on_the_results": {"notes": ["Among measured and predicted phases the hull is of LaRhGe2 (Cmcm), La2CuGe3 (Fmmm), LaCu2Ge2 (I4/mmm) and LaRhGe3 (I4mm), and lies 3 meV per atom below the end members in this structure, from which the mixing energy is taken. The alloy lies below that hull.", "The mixing energy takes the end members on the cell's own k-points, and would be −4.2 meV per atom with them on their usual meshes. In our tests on small cells of metals, the k-points left errors of up to 4 meV per atom in the mixing energy.", "The structure is the supercell's average, in LaCuGe2's symmetry, and the atoms lie up to 0.09 Å from its sites. A learned potential took the relaxation's first steps, and DFT finished it.", "Another structure of this formula, one from OQMD in space group Amm2, lies 4 meV per atom below the crystal, which counts as a tie, and has nearly the same volume."]}, "run_times": {"this_property": ["r²SCAN single point, 5 runs (8 atoms): from 13 s (64 k-points, spin-polarised) to 39 s (512 k-points) on 4 vCPUs (AMD EPYC), summing to 1.8 min.", "r²SCAN relaxation, 2 runs (8 atoms, 5 steps): 10 s (280 k-points) and 15 s (512 k-points) on 16 vCPUs (AMD EPYC).", "r²SCAN single point with band energies, 2 runs (8 atoms, 270 k-points): 10 s (bands at 238 k-points) and 23 s (bands at 738 k-points) on 16 vCPUs (AMD EPYC).", "r²SCAN single point with band energies, 2 runs (8 atoms, 270 k-points): 16 s (bands at 37 k-points) and 20 s (bands at 58 k-points) on 4 vCPUs (AMD EPYC).", "The learned potential PET-MAD, first guess at the structure, which DFT may not use (8 atoms): 12 s on 4 vCPUs (AMD EPYC).", "r²SCAN single point, 11 runs (8 atoms): from 9 s (196 k-points, light settings) to 37 s (640 k-points) on 4 vCPUs (AMD EPYC), summing to 3.2 min.", "r²SCAN single point, 5 runs: from 11 s (16 atoms, 98 k-points, spin-polarised, light settings) to 3.7 min (64 atoms, 80 k-points) on 16 vCPUs (AMD EPYC), summing to 4.6 min.", "r²SCAN relaxation, 3 runs: from 7 s (8 atoms, 280 k-points, 5 steps) to 4.7 min (64 atoms, 36 k-points, 6 steps) on 16 vCPUs (AMD EPYC), summing to 5.0 min.", "r²SCAN single point with band energies (8 atoms, 270 k-points, bands at 238 k-points): 10 s on 16 vCPUs (AMD EPYC).", "The learned potential PET-MAD, relaxations of the shaken end members, with the choice of their supercell (64 atoms): 32 s on 4 vCPUs (AMD EPYC).", "icet and the learned potential PET-MAD, search for a special quasirandom structure, and its relaxation to start DFT from (64 atoms): 42 s on 4 vCPUs (AMD EPYC).", "Together these used 3.3 vCPU-hours.", "Its runs, timed or not, include those on its pure end members."]}}